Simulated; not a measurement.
{"formula": "SrBiS2F", "space_group": "P4/nmm", "property": "relaxed structure and formation energy", "method": {"name": "r²SCAN+rVV10", "program": "dft", "known_error": "On layered crystals in our tests, it missed measured formation enthalpies by 0.08 eV per atom and volumes by 1.9% on average. Its competing phases and elements may have used any of our builds. Put on one zero, their energies agreed within 0.13 meV per atom in nine of ten, but about one magnetic run in fifty ended in another state."}, "notes": ["A learned potential took the relaxation's first steps, and DFT finished it. No distortion of lower symmetry was looked for, except any that an order of spins or orbitals brings, so the crystal may be unstable against one.", "The values with spin–orbit coupling rest on a further run, with no atom moved. All the others leave it out. In our tests on four compounds of Pb, formation energies lay 0.12 eV per atom below measured enthalpies on average without the coupling, and 0.03 below with it.", "The hull is built from a list of measured and predicted phases of these elements, in the same method. Most of those were relaxed by a learned potential and then loosely by DFT, which in a few left the potential's cell as it was.", "Without spin–orbit coupling, which lowers free atoms of Tl, Pb, Bi and Po, the cohesive energy is too high.", "A label such as S1 counts that element's sites, in the structure's order.", "Our list of phases has no other structure of this formula, so none was compared.", "Its two gaps alone don't show whether spin–orbit coupling has inverted the bands.", "Without spin–orbit coupling, the gap in r²SCAN+rVV10 of a compound of Pb, Bi or Po can be far wider than the real one, as it is in PbTe and Bi₂Te₃.", "With spin–orbit coupling a gap in r²SCAN+rVV10 is usually too narrow, unless the bands are inverted, so it needn't be nearer the real one than the gap without."], "values": {"formation_energy_eV_per_atom": -2.026, "energy_above_hull_meV_per_atom": 0, "cohesive_energy_eV_per_atom": 4.33, "band_gap_eV": 1.0, "gap_is_direct": true, "least_direct_gap_eV": 1.0, "density_g_per_cm3": 5.58, "volume_Å3_per_atom": 22.58, "magnetic_order": "none", "formation_energy_with_spin_orbit_eV_per_atom": -1.969, "band_gap_with_spin_orbit_eV": 0.49, "least_direct_gap_with_spin_orbit_eV": 0.49, "dimensions_of_bonding": 2, "is_polar": false, "nearest_neighbours_Å": {"Sr–F": 2.47, "Bi–S": 2.48}, "neighbours": {"Sr": "4 F at 2.47 Å and 4 S at 3.10 Å", "Bi": "6 S (1 at 2.48, 4 at 2.86 and 1 at 3.37 Å)", "S1": "5 Bi (4 at 2.86 and 1 at 3.37 Å)", "S2": "1 Bi at 2.48 Å and 4 Sr at 3.10 Å", "F": "4 Sr at 2.47 Å"}, "lowest_mixture_of_other_formulas": [{"formula": "Sr4Bi6S13", "space_group": "P2_1/m", "share_of_atoms": 0.575, "formation_energy_eV_per_atom": -1.178, "structure_is_by_analogy": true}, {"formula": "SrF2", "space_group": "Fm-3m", "share_of_atoms": 0.3, "formation_energy_eV_per_atom": -4.284, "structure_is_from": "the Materials Project"}, {"formula": "Bi2S3", "space_group": "Pnma", "share_of_atoms": 0.125, "formation_energy_eV_per_atom": -0.454, "structure_is_from": "the Materials Project"}], "energy_above_that_mixture_meV_per_atom": -6}, "measured": ["Measured at 300 K: a = 4.079 Å and c = 13.814 Å (Lei et al., Inorganic Chemistry, 2013; COD 4336114). The relaxed volume is 1.8% smaller. In the measured cell, the relaxed fractional coordinates put every atom within 0.14 Å of its measured place.", "The measured optical gap is 1.07 eV, at an unstated temperature, by optical absorption, on a powder, taken here to be of the form with space group P4/nmm (Chen et al., Inorganic Chemistry, 2022).", "Measured: volume 22.98 Å³/atom (300 K, diffraction)."], "structure": {"origin_choice": 2, "cell": {"a": 4.03, "c": 13.905}, "sites": [["Sr", "2c", 0.25, 0.25, 0.1031], ["Bi", "2c", 0.25, 0.25, 0.6315], ["S", "2c", 0.25, 0.25, 0.3891], ["S", "2c", 0.25, 0.25, 0.81], ["F", "2a", 0.75, 0.25, 0]], "relaxed_in": "r²SCAN+rVV10", "before_relaxation": {"source": "a measured one from the Crystallography Open Database", "space_group": "P4/nmm", "origin_choice": 2, "cell": {"a": 4.079, "c": 13.814}, "sites": [["Sr", "2c", 0.25, 0.25, 0.1025], ["Bi", "2c", 0.25, 0.25, 0.6286], ["S", "2c", 0.25, 0.25, 0.379], ["S", "2c", 0.25, 0.25, 0.811], ["F", "2a", 0.75, 0.25, 0]]}}, "notes_on_the_results": {"notes": ["Through its 4 S and 4 F, Sr shares faces with 4 Sr, edges with 4 Sr, and corners with 4 Sr and 4 Bi. Through its 6 S, Bi shares edges with 8 Bi, and corners with 4 Sr and 4 Bi (Bi–S–Bi 168°).", "The strongest bonds, judged by their lengths, form layers, and the shortest contact between those is Bi–S at 3.37 Å.", "The formation energy is relative to fcc Sr (ferromagnetic in r²SCAN+rVV10, unlike the real metal; the moments lower that metal by about 8 meV per Sr atom), rhombohedral Bi, orthorhombic S₈ and F₂ molecules.", "The relaxed crystal is itself among the listed phases, one from the Materials Project, and the Materials Project or the COD lists a sample in its space group.", "No moments survive from a start with parallel spins.", "The band gap is direct, at a point near k = (0.48, 0, 0). Here k is in the reciprocal axes of the conventional cell."]}, "run_times": {"relaxation_and_ground_state": ["r²SCAN+rVV10 single point, 2 runs (10 atoms): 6 s (36 k-points, spin-polarised) and 7 s (32 k-points) on 4 vCPUs (AMD EPYC).", "r²SCAN+rVV10 relaxation, 2 runs (10 atoms): 8 s (36 k-points, 7 steps) and 11 s (243 k-points, 2 steps) on 4 vCPUs (AMD EPYC 9R45).", "r²SCAN+rVV10 single point with band energies, 5 runs (10 atoms, 36 k-points): from 7 s (bands at 7 k-points) to 13 s (bands at 41 k-points) on 4 vCPUs, summing to 46 s.", "r²SCAN+rVV10+SOC single point with band energies, 2 runs (10 atoms, 32 k-points): 7 s (with a search for the band edges over many further k-points) and 8 s (bands at 11 k-points) on 16 vCPUs (AMD EPYC).", "Together these used 9.2 vCPU-minutes."]}}